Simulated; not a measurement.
{"formula": "Y2O3", "space_group": "P-3m1", "property": "point defect", "of": {"defect": "La on Y's site"}, "method": {"name": "r²SCAN supercell at one k-point, searched from several starting structures in PBEsol, corrected for its size, and set against HSE06's band edges", "program": "VASP 6.6.1, with our DFT code for the band edges and the permittivity, and pydefect 0.10.1 for the correction", "known_error": "This sort of defect wasn't checked systematically, but donors' levels deeper than 0.1 eV were 0.4 eV from measured ones on average, and anion vacancies' 0.6 eV, and localised holes were up to 0.8 eV too deep; formation energies were 0.5 eV off for Schottky and Frenkel pairs, nearly all in halides, and a like calculation of neutral oxygen vacancies was 0.8 eV off."}, "notes": ["Charges from +2 to −2 were calculated, in a supercell of 70 atoms whose images lie 9.7 Å apart. There, at one mean-value k-point, away from Γ, VASP relaxed 16 defect structures with PBEsol, and then, with r²SCAN, the best at each charge that the defect held. A relaxation stops, often at its first step in the second functional, once it is predicted to gain under 4 meV more in the first or 8 meV in the second, and that gain is counted. One that runs out of steps may have up to 50 meV left. The size correction (after Kumagai and Oba) uses a static permittivity of 18.7 to 19.1 by axis.", "The remaining notes are on the crystal's structure and ground state.", "The gap in r²SCAN is typically 20 to 30% too narrow, by our tests."], "caution": "Some of these results are doubtful; see the notes after them.", "structure": {"cell": {"a": 3.656, "c": 5.847}, "sites": [["Y", "2d", "1/3", "2/3", 0.2492], ["O", "1a", 0, 0, 0], ["O", "2d", "1/3", "2/3", 0.6467]], "relaxed_in": "r²SCAN", "starting_structure": "a calculated one from the Open Quantum Materials Database"}, "values": {"host_band_gap_eV": 5.75, "stable_charges": null, "transition_levels": [{"charges": "+1/0", "above_valence_band_eV": null, "below_conduction_band_eV": null}, {"charges": "0/-1", "above_valence_band_eV": 5.47, "below_conduction_band_eV": 0.27}, {"charges": "-1/-2", "above_valence_band_eV": 5.52, "below_conduction_band_eV": 0.22}], "formation_energy_with_fermi_level_at_valence_band_top_eV": {"+2": null, "+1": -0.2, "0": 0.33, "-1": 5.8, "-2": 11.33}, "formation_energy_with_fermi_level_in_mid_gap_eV": 0.33, "growth_for_these_energies": {"favours_the_defect": "most", "chemical_potentials_from_elements_at_0_K_eV": {"La": -7.62, "Y": -7.89}, "in_equilibrium_with": ["solid LaYO₃ from the Materials Project"]}, "unpaired_electrons": {"+1": 1, "0": 0, "-1": 1, "-2": 0}, "capture_of_a_carrier": {"charge_before": 1, "captures": "electron", "zero_phonon_line_eV": 5.21, "relaxation_energy_eV": 1.55, "mean_phonon_energy_meV": 45, "huang_rhys_factor": 34.7, "classical_barrier_to_nonradiative_capture_eV": 2.17, "emission_peak_if_radiative_eV": 3.67, "emission_width_at_300_K_eV": 0.74}}, "ground_state": {"method": "r²SCAN", "program": "our DFT code", "energy_above_hull_meV_per_atom": 55, "magnetic_order": "none"}, "notes_on_the_results": {"notes": ["Aligned by the mean electrostatic potential, HSE06's valence-band top lies 0.73 eV below r²SCAN's, and its conduction-band bottom 0.32 eV above r²SCAN's, whose gap is 4.69 eV with the supercell's settings. Unless it is said below, a deep level stays put while those edges move, so its depth changes by that edge's shift.", "At the level (+1/0) the hole is localised on a pair of O that were 2.91 Å apart. Its energy is taken from the orbital that it empties, in the distorted cell with that orbital filled, since r²SCAN would spread it out, and moves with the valence-band top from r²SCAN to HSE06.", "At a charge of 0, it has 7 O at 2.31 to 2.61 Å, where Y had 7 O at 2.20 to 2.56 Å. At a charge of −1, with one unpaired electron and 64% of the atoms' spin on one La and five Y, it has 7 O at 2.31 to 2.69 Å, where Y had 7 O at 2.20 to 2.56 Å. At a charge of −2, it has 7 O at 2.32 to 2.72 Å, where Y had 7 O at 2.20 to 2.56 Å. At a charge of +1 the defect has the localised hole. It is shared by two O, which close from 2.91 to 2.41 Å and hold 46% and 31% of its orbital. Farther out, one O at 2.98 Å moves most, by 0.70 Å.", "At a charge of +2 it or the atoms near it can rearrange, but the best such structure that was found didn't come out stable: it has 7 O at 2.32 to 2.55 Å, where Y had 7 O at 2.20 to 2.56 Å, and lies 0.5 Å off the site, and two O have formed a bond of 1.54 Å.", "Lower forms of this crystal don't count as competing phases. So where a listed phase is only such a form with defects in it, as judged by its atoms' distances to their neighbours, its energy is raised by this crystal's height above that form.", "At a charge of +1 the defect can capture an electron from the conduction-band bottom, which frees 5.21 eV. The atoms then move, by 5.6 amu^½ Å in mass-weighted distance, and give 1.55 eV to phonons, so the emission peaks at 3.67 eV. Of that relaxation, 0.36 eV is the correction for the cell's size, mostly for the ions' polarisation beyond it. The motion and its forces are only those within the cell. By the forces that set off that motion, the phonons' mean energy is 45 meV, and so the Huang–Rhys factor is 35. That makes the band 0.62 eV wide at half its height in the cold, and 0.74 eV at 300 K. The two states' parabolas cross 2.2 eV up, which is the classical barrier to capture without light. Any error in HSE06's gap passes into these energies. Stiff modes rule the phonons' mean energy, so the Huang–Rhys factor is a lower bound. In our tests in GaN, this method's emission peaks were 0.15 to 0.9 eV too low.", "Where La has a partly filled d or f shell, its levels are less sure, since r²SCAN misplaces such a shell. That near the conduction-band bottom, and at so high a charge, (−1/−2) may not lie in the gap at all, given the error of the correction for the cell's size.", "By this method a hole also traps itself in the perfect crystal, by 0.33 eV, so no more than the rest of its depth binds it to the defect.", "O₂ is taken as no richer than at 1000 K and 1 bar, and all else is at 0 K. With the Fermi level near enough to the valence-band top, or less than 0.08 eV below the conduction-band bottom, its energy is below zero, so it would form until it had pushed the Fermi level back.", "The level (0/−1) lies inside r²SCAN's own conduction band, and would leave the gap if it moved with that edge to HSE06's. The level (−1/−2) lies inside r²SCAN's own conduction band, and would leave the gap if it moved with that edge to HSE06's. The charge −1 is stable by only 0.02 eV, which is within this method's error, so it may not be stable at all. An electron that might trap itself beside it wasn't sought. This La has its usual valence at a charge of 0, so at −2 the last electrons may be trapped on the host's atoms beside it. Only the nearest neighbours are listed, so longer bonds may be left out. HSE06 often makes so wide a gap too narrow, by a few tenths of an eV or, in the widest, by over 2 eV, so levels may lie further from one edge or both than is given, and one just inside the true gap may be missed. The edges' error also passes into the formation energies of charged states, and of those with a shallow or localised carrier.", "With two or more holes, this defect may have a lower structure than the search found, since the atoms around it can then bond or move in more ways than were tried. So the values that this is likeliest to change aren't given, and the others are for the structures that were found.", "The remaining notes are on the crystal's structure and ground state.", "The crystal lies 55 meV per atom above another structure of this formula, a measured one (COD 1513300) in space group Ia-3."]}, "run_times": {"this_property": ["Our DFT code, r²SCAN single point (5 atoms, 196 k-points): 2 s on 4 vCPUs (AMD EPYC 9R45).", "Our DFT code, HSE06 single point with band energies (5 atoms, 100 k-points, bands at 2 k-points): 12 s on 16 vCPUs (AMD EPYC).", "Our DFT code, r²SCAN single point with band energies (5 atoms, 320 k-points, bands at 4 k-points): 6 s on 4 vCPUs (AMD EPYC).", "Our DFT code, r²SCAN DFPT Γ-point phonons, permittivity and Born charges with their ground state (5 atoms, 196 k-points, further k-points of its own for the field's response): 24 s on 4 vCPUs (Intel Xeon Platinum 8175M).", "pydefect, finite-size charge corrections, 22 runs: 2 to 5 s each on 4 vCPUs, summing to 62 s.", "Its runs, timed or not, include those on the perfect crystal, and any on an element, but not those behind its hull of competing phases."]}}